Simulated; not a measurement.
{"formula": "Tl2GeBr4", "space_group": "C2/m", "property": "refractive index and optical absorption", "method": {"name": "r²SCAN+rVV10 by independent particles, moved to HSE06's gap, without excitons, local fields, phonons or spin–orbit coupling", "program": "dft", "known_error": "In our tests on 54 crystals with direct gaps over 1.2 eV, it missed the refractive index measured below the gap by 3% on average, while Abbe numbers were about a quarter too high, and absorption near the edge was often only half the measured."}, "notes": ["If p, d or f levels of Tl form a band edge, spin–orbit coupling mixes them, which can shrink the spread between polarisations.", "The onsets share the error of HSE06's gap. In our tests on 150 semiconductors to which it gave 1 to 4 eV, HSE06 missed the measured gap by 0.3 eV on average, and was up to about 1 eV too narrow in ionic ones.", "If this is a halide perovskite, its gap with the coupling is far too narrow: in our tests by 0.5 eV with germanium, and in static cubic cells by 1.1 to 2.1 with tin and 1.5 with lead.", "Coordinates of k are in the reciprocal axes of the conventional cell.", "The remaining notes are on the crystal's structure and ground state.", "Without spin–orbit coupling, the gap in r²SCAN+rVV10 of a halide of Tl or Pb is typically about 10% too narrow."], "caution": "Some of these results are doubtful; see the notes after them.", "structure": {"cell": {"a": 12.936, "b": 4.197, "c": 8.931, "beta": 116.94}, "sites": [["Tl", "4i", 0.3485, 0, 0.331], ["Ge", "2a", 0, 0, 0], ["Br", "4i", 0.0657, 0, 0.3431], ["Br", "4i", 0.3419, 0, 0.9441]], "relaxed_in": "r²SCAN+rVV10", "starting_structure": "a calculated one from the Alexandria database"}, "values": {"refractive_index_at_long_wavelengths": 2.41, "electronic_permittivity": 5.83, "refractive_index_at_589_nm": 2.61, "refractive_index_at_589_nm_by_polarisation": {"at 17° from a": 2.52, "along b": 2.61, "at 43° from c": 2.71}, "birefringence_at_long_wavelengths": 0.14, "birefringence_at_589_nm": 0.193, "abbe_number": null, "onset_of_direct_absorption_at_1_per_μm_eV": 2.44, "onset_above_band_gap_eV": 0.25, "onset_of_direct_absorption_at_10_per_μm_eV": 3.41, "direct_absorption_at_589_nm_per_μm": 0, "efficiency_of_an_ideal_solar_cell_0.5_μm_thick_by_direct_absorption_percent": 12.9}, "ground_state": {"method": "r²SCAN+rVV10", "program": "dft", "energy_above_hull_meV_per_atom": 27, "magnetic_order": "none"}, "notes_on_the_results": {"notes": ["Every transition is moved up by 0.38 eV, which makes the least direct gap 2.19 eV, as in HSE06. That is also its band gap.", "The transition across r²SCAN+rVV10's least direct gap, at the zone-boundary point k = (1, 0, −0.5), is allowed: its Kane energy 2|p|²/m is 1.68 eV, as a mean over polarisations.", "Some polarisation reaches 1 per μm at 2.22 eV, and at 3.02 eV all of them do, a spread of 0.80 eV. The first polarisation lies at 45° from a and the last at 8° from c, 80° apart.", "Up to 9 eV, the mean ε₂, smoothed by 0.1 eV, has a peak of 10 at 4.9 eV.", "The mean index rises by 0.1674 from 656 to 486 nm, for an Abbe number of 9.7, which doesn't count, since the crystal absorbs at or near those wavelengths.", "Sunlight (AM1.5G) offers 10.8 mA/cm² above the band gap of 2.19 eV, of which a film 500 nm thick on a mirror, with no reflection at its front, absorbs 7.5. With only the radiative loss of a perfect absorber with that gap, a film's efficiency would be 12.9%.", "Spin–orbit coupling, which is left out, narrows the least direct gap by 0.10 eV, and may move the onsets by as much. The absorption at 589 nm could then be much stronger."]}, "run_times": {"this_property": ["HSE06 single point with band energies (7 atoms, 54 k-points, bands at 4 k-points): 17 s on 16 vCPUs (Intel Xeon).", "r²SCAN+rVV10 single point with independent-particle optics (7 atoms, 108 k-points, 73 bands, k·p interpolation between the k-points): 40 s on 4 vCPUs (Intel Xeon).", "r²SCAN+rVV10 single point with independent-particle optics (7 atoms, 108 k-points, 1 k-point for the optics, 14 empty bands): 28 s on 4 vCPUs (Intel Xeon).", "Together these used 9.1 vCPU-minutes."]}}